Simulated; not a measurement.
{"formula": "Al2O3", "space_group": "C2/m", "property": "point defect", "of": {"defect": "V on Al's site", "site": ["Al", "4i", 0.342, 0, 0.1828]}, "method": {"name": "HSE06 supercell at one k-point, with the atoms relaxed from where r²SCAN left them after a search in PBEsol, and corrected for its size, with r²SCAN's changes of energy in a larger supercell of 190 atoms", "program": "VASP 6.6.1, with our DFT code for the band gap and the permittivities, and pydefect 0.10.1 for the correction", "known_error": "Twelve levels of V to Ni in five semiconductors, none an oxide or halide, lay 0.2 eV too near the valence band on average and up to 0.75; those tests had no larger supercell and no relaxation in the hybrid."}, "notes": ["Where V has a partly filled d or f shell, its levels are less sure, since its starting structures and spins come from semilocal functionals, and a hybrid too can misplace such a shell.", "Only the nearest neighbours are listed, so longer bonds may be left out. An element's sites are numbered in the order in which the structure lists them.", "The remaining notes are on the crystal's structure and ground state.", "A real form can lie above another if it is made at high pressure or temperature. DFT can also misrank two forms, as r²SCAN puts rutile above anatase, and hcp Co above bcc.", "The gap in r²SCAN is typically 20 to 30% too narrow, by our tests."], "caution": "Some of these results are doubtful; see the notes after them.", "values": {"host_band_gap_eV": 6.58, "stable_charges": [2, 1, 0, -1], "transition_levels": [{"charges": "+2/+1", "above_valence_band_eV": 0.32, "below_conduction_band_eV": 6.26}, {"charges": "+1/0", "above_valence_band_eV": 2.04, "below_conduction_band_eV": 4.54}, {"charges": "0/-1", "above_valence_band_eV": 4.64, "below_conduction_band_eV": 1.94}], "capture_of_a_carrier": {"charge_before": 1, "captures": "electron", "zero_phonon_line_eV": 4.54, "relaxation_energy_eV": 1.17, "mean_phonon_energy_meV": 98, "huang_rhys_factor": 12.0, "classical_barrier_to_nonradiative_capture_eV": 2.43, "emission_peak_if_radiative_eV": 3.37, "emission_width_at_300_K_eV": 0.81}}, "structure": {"cell": {"a": 11.809, "b": 2.91, "c": 5.62, "beta": 104.05}, "sites": [["Al", "4i", 0.0904, 0, 0.2957], ["Al", "4i", 0.342, 0, 0.1828], ["O", "4i", 0.1606, 0, 0.6089], ["O", "4i", 0.1735, 0, 0.067], ["O", "4i", 0.4952, 0, 0.7573]], "relaxed_in": "r²SCAN", "starting_structure": "a measured one from the Crystallography Open Database"}, "ground_state": {"method": "r²SCAN", "program": "our DFT code", "energy_above_hull_meV_per_atom": 21, "magnetic_order": "none"}, "notes_on_the_results": {"notes": ["Charges from +2 to −2 were calculated, in a supercell of 100 atoms whose images lie 10.2 Å apart. There, at one mean-value k-point, away from Γ, VASP relaxed 68 defect structures with PBEsol, and then, with r²SCAN, the best at each charge that the defect held. A relaxation stops, often at its first step in the second functional, once it is predicted to gain under 4 meV more in the first or 8 meV in the second, and that gain is counted. One that runs out of steps may have up to 50 meV left. The size correction (after Kumagai and Oba) uses a static permittivity of 8.0 to 8.5 by axis. Each of two sites of Al had its own search through the charges. The numbers here are for the site Al2, on which the defect costs least in r²SCAN, to within 0.05 eV, at a charge of 0.", "VASP then relaxed the perfect cell and six of the defect's structures in HSE06, on the same lattice. The perfect cell's atoms hardly moved. The valence-band top is the perfect cell's highest level, moved by r²SCAN's step from its k-point to the true top. The gap of 6.58 eV is HSE06's by our DFT code on r²SCAN's structure, plus the 0.02 eV by which relaxing widened it at the cell's k-point.", "With r²SCAN, VASP also relaxed the states that are stable or nearly so in a larger supercell, of 190 atoms whose images lie 12.9 Å apart, and corrected them likewise. That changed their energies by −0.06 eV at +2, −0.01 eV at +1, −0.01 eV at 0 and −0.06 eV at −1. HSE06 wasn't run in that cell, and its energies at those charges are given the same changes.", "As the Fermi level rises through the gap, the defect's charge goes from +2 to +1, then 0, then −1. (+2/+1) lies 0.32 eV above the valence-band top and 6.26 eV below the conduction-band bottom. (+1/0) lies 2.04 eV above the valence-band top and 4.54 eV below the conduction-band bottom. (0/−1) lies 4.64 eV above the valence-band top and 1.94 eV below the conduction-band bottom.", "Counting from the valence-band top, the study from r²SCAN's energies, in HSE06's gap of 6.56 eV on r²SCAN's structure, has (+2/+1) at 0.93 eV; (+1/0) at 2.50 eV; (0/−1) at 4.78 eV.", "At a charge of +2, it has 6 O at 1.75 to 2.05 Å, where Al had 6 O at 1.87 to 2.00 Å. At a charge of +1, with one unpaired electron and 94% of the atoms' spin on one V, it has 6 O at 1.85 to 2.05 Å, where Al had 6 O at 1.87 to 2.00 Å. At a charge of 0, with two unpaired electrons and 98% of the atoms' spin on one V, it has 6 O at 1.94 to 2.07 Å, where Al had 6 O at 1.87 to 2.00 Å. At a charge of −1, with three unpaired electrons and 98% of the atoms' spin on one V, it has 6 O at 2.05 to 2.13 Å, where Al had 6 O at 1.87 to 2.00 Å.", "The defect's own relaxation in HSE06 gained 0.04 eV at +2, 0.01 eV at +1, 0.02 eV at 0, 0.01 eV at −1 and 0.03 eV at −2.", "At a charge of +1 the defect can capture an electron from the conduction-band bottom, which frees 4.54 eV. The atoms then move, by 1.0 amu^½ Å in mass-weighted distance, and give 1.17 eV to phonons, so the emission peaks at 3.37 eV. Of that relaxation, 0.44 eV is the correction for the cell's size, mostly for the ions' polarisation beyond it. The motion and its forces are only those within the cell. By the forces that set off that motion, the phonons' mean energy is 98 meV, and so the Huang–Rhys factor is 12. That makes the band 0.80 eV wide at half its height in the cold, and 0.81 eV at 300 K. The two states' parabolas cross 2.4 eV up, which is the classical barrier to capture without light. Any error in HSE06's gap passes into these energies. Stiff modes rule the phonons' mean energy, so the Huang–Rhys factor is a lower bound. This isn't the light of a transition within V's own d or f shells, which wasn't calculated. In our one test, HSE06 put the emission of C in GaN 0.6 eV too low.", "The levels on the other site are only for information, and are from r²SCAN's energies in the first supercell, counted from HSE06's valence-band top. On Al1 it costs 0.73 eV more in mid-gap, and has (+2/+1) at 1.59 eV; (+1/0) at 3.10 eV; (0/−1) at 5.79 eV.", "HSE06 often makes so wide a gap too narrow, by a few tenths of an eV or, in the widest, by over 2 eV, so levels may lie further from one edge or both than is given, and one just inside the true gap may be missed.", "The remaining notes are on the crystal's structure and ground state.", "The crystal lies 21 meV per atom above another structure of this formula, a measured one (COD 2300448) in space group R-3c."]}, "run_times": {"this_property": ["Our DFT code, r²SCAN single point (10 atoms, 96 k-points): 4 s on 4 vCPUs (AMD EPYC 9R45).", "Our DFT code, HSE06 single point with band energies (10 atoms, 80 k-points, bands at 3 k-points): 26 s on 16 vCPUs (AMD EPYC).", "Our DFT code, r²SCAN single point with band energies (10 atoms, 200 k-points, bands at 4 k-points): 7 s on 4 vCPUs (AMD EPYC).", "Our DFT code, r²SCAN DFPT Γ-point phonons, permittivity and Born charges with their ground state (10 atoms, 96 k-points, further k-points of its own for the field's response): 26 s on 4 vCPUs (Intel Xeon 6975P-C).", "pydefect, finite-size charge corrections, 64 runs: 2 to 3 s each on 4 vCPUs (AMD EPYC), summing to 2.3 min.", "Its runs, timed or not, include those on the perfect crystal, and the semilocal search for the defect's structures."]}}